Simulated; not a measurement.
{"formula": "CaFe2Si4O12", "space_group": "C2", "property": "relaxed structure and formation energy", "method": {"name": "r²SCAN+U (U = 2.5 eV on Fe)", "program": "dft", "known_error": "On oxides and halides with a U in our tests, it missed measured formation enthalpies by 0.03 eV per atom and volumes by 1% on average. Its competing phases and elements may have used any of our builds. Put on one zero, their energies agreed within 0.13 meV per atom in nine of ten, but about one magnetic run in fifty ended in another state."}, "notes": ["A learned potential took the relaxation's first steps, and DFT finished it. No distortion of lower symmetry was looked for, except any that an order of spins or orbitals brings, so the crystal may be unstable against one.", "The hull is built from a list of measured and predicted phases of these elements, in the same method. Most of those were relaxed by a learned potential and then loosely by DFT, which in a few left the potential's cell as it was.", "The energies of the metals with a U, and of O₂, F₂ and Cl₂, each have a shift that is fitted to measured formation enthalpies.", "A label such as Fe1 counts that element's sites, in the structure's order.", "The formation energy is relative to fcc Ca, Fe's fitted energy, diamond Si and O₂'s fitted energy.", "Our list of phases has no other structure of this formula, so none was compared.", "The relaxed crystal is itself among the listed phases, one from the Materials Project.", "Its gap is called direct or indirect in the zone of the magnetic cell, which is twice as large as the crystal's primitive cell and folds its bands.", "In our tests on oxides, the gap in r²SCAN with a U missed measured ones by 0.5 eV on average, and was about as often too wide as too narrow.", "r²SCAN+U can choose the wrong magnetic order, or give one to a crystal that really has none."], "structure": {"cell": {"a": 9.658, "b": 8.837, "c": 5.289, "beta": 107.18}, "sites": [["Ca", "2a", 0, -0.001, 0], ["Fe", "2a", 0, 0.5827, 0], ["Fe", "2b", 0, 0.7873, 0.5], ["Si", "4c", 0.2086, 0.2862, 0.0128], ["Si", "4c", 0.2093, 0.1079, 0.5212], ["O", "4c", 0.1142, 0.7794, 0.8913], ["O", "4c", 0.1155, 0.6247, 0.3808], ["O", "4c", 0.1357, 0.9442, 0.4399], ["O", "4c", 0.1453, 0.1783, 0.7508], ["O", "4c", 0.149, 0.4541, 0.9584], ["O", "4c", 0.1499, 0.2014, 0.2384]], "relaxed_in": "r²SCAN+U (U = 2.5 eV on Fe)", "before_relaxation": {"source": "a calculated one from the Materials Project", "space_group": "C2", "cell": {"a": 9.772, "b": 8.922, "c": 5.34, "beta": 107.15}, "sites": [["Ca", "2a", 0, 0, 0], ["Fe", "2a", 0, 0.5847, 0], ["Fe", "2b", 0, 0.7876, 0.5], ["Si", "4c", 0.2087, 0.2863, 0.0138], ["Si", "4c", 0.2099, 0.1075, 0.5221], ["O", "4c", 0.1142, 0.7801, 0.8906], ["O", "4c", 0.1155, 0.6245, 0.3815], ["O", "4c", 0.1347, 0.9448, 0.439], ["O", "4c", 0.1466, 0.1776, 0.7526], ["O", "4c", 0.147, 0.4531, 0.9583], ["O", "4c", 0.1506, 0.2006, 0.2389]]}}, "values": {"formation_energy_eV_per_atom": -2.798, "energy_above_hull_meV_per_atom": 21, "band_gap_eV": 2.99, "gap_is_direct": true, "least_direct_gap_eV": 2.99, "density_g_per_cm3": 3.51, "volume_Å3_per_atom": 11.35, "magnetic_order": "antiferromagnetic", "kind_of_order_is_decided_in_this_method": true, "net_moment_μB_per_formula_unit": 0.0, "dimensions_of_bonding": 3, "is_polar": true, "nearest_neighbours_Å": {"Si–O": 1.59, "Fe–O": 1.9, "Ca–O": 2.36}, "neighbours": {"Ca": "8 O (6 at 2.36 to 2.41 and 2 at 2.70 Å)", "Fe1": "6 O (2 at 1.90, 2 at 2.03 and 2 at 2.22 Å) [FeO₆ octahedron, uneven bonds, angles 77 to 106°]", "Fe2": "6 O (2 at 2.00, 2 at 2.03 and 2 at 2.04 Å) [FeO₆ octahedron, angles 81 to 96°]", "Si1 and Si2": "4 O at 1.59 to 1.66 Å [SiO₄ tetrahedron, angles 101 to 120°]", "O1": "1 Si at 1.64 Å, 2 Fe at 2.04 and 2.22 Å and 1 Ca at 2.38 Å", "O2": "1 Si at 1.62 Å and 2 Fe at 2.03 Å", "O3": "1 Si at 1.61 Å, 1 Fe at 2.00 Å (Si–O–Fe 147°) and 1 Ca at 2.36 Å", "O4": "2 Si at 1.64 Å (136° apart) and 1 Ca at 2.70 Å", "O5": "1 Si at 1.59 Å and 1 Fe at 1.90 Å (Si–O–Fe 142°)", "O6": "2 Si at 1.64 and 1.66 Å (141° apart) and 1 Ca at 2.41 Å"}, "shortest_distances_of_other_pairs_Å": {"Si–Si": 3.04, "Ca–Si": 3.05, "Fe–Si": 3.18, "Fe–Fe": 3.2, "Ca–Fe": 3.24}, "lowest_mixture_of_other_formulas": [{"formula": "SiO2", "space_group": "P3_221", "share_of_atoms": 0.474, "formation_energy_eV_per_atom": -3.12, "structure_is_from": "the Materials Project"}, {"formula": "Ca3Fe2Si3O12", "space_group": "Ia-3d", "share_of_atoms": 0.351, "formation_energy_eV_per_atom": -2.969, "structure_is_from": "the Materials Project"}, {"formula": "Fe2O3", "space_group": "R-3c", "share_of_atoms": 0.175, "formation_energy_eV_per_atom": -1.703, "structure_is_from": "the Materials Project"}], "energy_above_that_mixture_meV_per_atom": 21}, "notes_on_the_results": {"notes": ["Through its 8 O, Ca shares edges with 3 Fe and 4 Si, and corners with 4 Si. Through its 6 O, Fe1 shares edges with 1 Ca and 2 Fe, and corners with 6 Si. Through its 6 O, Fe2 shares edges with 2 Ca and 2 Fe, and corners with 6 Si. Through its 4 O, each Si shares an edge with 1 Ca, and corners with 1 Ca, 3 Fe and 2 Si (Si–O–Si 136 to 141°).", "Occupations of the d shells' natural orbitals, out of 1 for each spin, with U = 2.5 eV on Fe: Fe1, majority 1.00 × 3, 0.99 × 2 and minority 0.23, 0.22, 0.10 × 2, 0.08; Fe2, majority 1.00 × 3, 0.99 × 2 and minority 0.24, 0.23, 0.09, 0.08, 0.07."]}, "run_times": {"relaxation_and_ground_state": ["The learned potential PET-OMat, first guess at the structure, which DFT may not use (19 atoms): 11 s on 4 vCPUs (Intel Xeon).", "r²SCAN+U single point (19 atoms, 45 k-points, spin-polarised): 27 s on 4 vCPUs (AMD EPYC).", "r²SCAN+U relaxation (19 atoms, 45 k-points, spin-polarised, 5 steps): 18 s on 16 vCPUs (AMD EPYC).", "r²SCAN+U single point, 7 runs (19 atoms): from 11 s (30 k-points, light settings) to 25 s (45 k-points, spin-polarised) on 4 vCPUs (AMD EPYC), summing to 1.9 min.", "r²SCAN+U single point, 12 runs (spin-polarised): from 11 s (38 atoms, 16 k-points, light settings) to 35 s (38 atoms, 90 k-points) on 16 vCPUs (AMD EPYC), summing to 3.2 min.", "r²SCAN+U relaxation, 2 runs (spin-polarised, 5 steps): 15 s (19 atoms, 45 k-points) and 35 s (38 atoms, 24 k-points) on 16 vCPUs (AMD EPYC).", "r²SCAN+U single point with band energies, 3 runs (38 atoms, 90 k-points, spin-polarised): from 42 s (bands at 10 k-points) to 92 s (bands at 67 k-points) on 16 vCPUs (AMD EPYC), summing to 3.1 min.", "Together these used 2.2 vCPU-hours."]}}